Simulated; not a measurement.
{"formula": "Sr4CaAu5", "space_group": "P4/mmm", "property": "orbital make-up of the electronic states", "method": {"name": "r²SCAN, with Löwdin's projections of the states", "program": "our DFT code", "known_error": "In our tests on 61 crystals, our DFT code and VASP agreed within 0.05 eV on a centre and 1 point on a share nine times in ten, but another choice of orbitals often changes a share by 10 to 60% of itself, and typically moves a centre by 0.1 eV, or by 0.3 for an early metal's d and 0.7 for a metal's p."}, "notes": ["Our DFT code projects the states on free atoms' orbitals, made orthogonal by Löwdin's method, and our own script averages over energy, so counts and shares are approximate.", "A shell's centre is the mean energy of the middle 80% of its filled states, over all its element's atoms, and its marks are the means around their 10% and 90% points. Its count includes its share of the bonds, so a formally empty shell has one too.", "Energies are from the Fermi level, and states are counted down to −12 eV. A shell may have gaps between its marks, so its centre is a mean and needn't be a level. Weight in a distant band can pull a mark far out, and the centre too.", "Densities of states are of both spins, and are converged to about 5%, except beside narrow peaks and in dips. Those at the Fermi level are averaged over about 0.1 eV, so beside a steep edge they take in its tail.", "The rest of the states lies in shells that aren't named, such as most elements' outer s, or in no orbital, as between the atoms. Most metals' empty p shells aren't projected on, so their neighbours' counts and shares take in part of that weight.", "The empty d shells of Sr and Ca are projected on for the shares, and not for the counts.", "The d shells of Sr and Ca are wide enough to take in part of the neighbours' states, so their weight at the Fermi level can be too high.", "These states are calculated without spin–orbit coupling, which would split Au 5d."], "values": {"filled_shells": {"Au 5d": {"electrons_per_atom": 9.9, "centre_eV": -4.65, "lower_mark_eV": -5.1, "upper_mark_eV": -4.1}}, "states_at_the_fermi_level_per_eV_per_atom": 0.66, "mean_states_per_eV_per_atom_in_ranges_from_the_fermi_level": {"−1.5 to 0 eV": 0.31, "−0.3 to 0 eV": 0.62, "0 to 0.3 eV": 0.7, "0 to 1.5 eV": 0.58}, "shares_at_the_fermi_level_percent": {"Sr 4d": 51, "Ca 3d": 10, "Au 5d": 4, "the rest": 35}, "states_at_the_fermi_level_per_eV_per_atom_of_its_element": {"Sr 4d": 0.84, "Ca 3d": 0.65, "Au 5d": 0.048}}, "structure": {"cell": {"a": 3.777, "c": 18.746}, "sites": [["Sr", "2g", 0, 0, 0.1935], ["Sr", "2g", 0, 0, 0.3979], ["Ca", "1a", 0, 0, 0], ["Au", "1d", 0.5, 0.5, 0.5], ["Au", "2h", 0.5, 0.5, 0.0864], ["Au", "2h", 0.5, 0.5, 0.2961]], "relaxed_in": "r²SCAN", "starting_structure": "a calculated one from the Alexandria database"}, "ground_state": {"method": "r²SCAN", "program": "our DFT code", "energy_above_hull_meV_per_atom": 57, "magnetic_order": "none"}, "notes_on_the_results": {"notes": ["Within 1.5 eV of the Fermi level the density of states, per eV and atom and averaged over about 0.1 eV, is highest (0.73) at +0.25 eV. Within 1.5 eV of the Fermi level it is lowest (0.100) at the lower end of that range."]}, "run_times": {"this_property": ["Our DFT code, r²SCAN single point with density of states, 2 runs (10 atoms, 300 k-points, 1,156-point k-mesh for the density of states): 40 to 53 s each on 16 vCPUs (Intel Xeon).", "Of these, the runs added for the analysis of the shells (methods run: r²SCAN) used 11 vCPU-minutes.", "Of these, the runs added for the analysis of the Fermi level (methods run: r²SCAN) used 14 vCPU-minutes.", "A calculation may also rest on runs that weren't added for it."]}}